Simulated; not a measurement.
{"formula": "LaRuSiN", "space_group": "P4/nmm", "property": "band gap", "method": {"name": "HSE06, without phonons or spin–orbit coupling", "program": "dft", "known_error": "In our tests HSE06 closed several narrow gaps, of up to 0.3 eV, and an optical one of 0.75 eV. A zero can also be false where the real crystal has a lower symmetry."}, "notes": ["The calculation keeps the crystal's symmetry, so it could miss a gap that needs orbitals or charges to order, or atoms to pair."], "structure": {"origin_choice": 2, "cell": {"a": 4.042, "c": 8.143}, "sites": [["La", "2c", 0.25, 0.25, 0.3389], ["Ru", "2a", 0.75, 0.25, 0], ["Si", "2c", 0.25, 0.25, 0.8525], ["N", "2c", 0.25, 0.25, 0.6346]], "relaxed_in": "r²SCAN", "starting_structure": "a calculated one from the Alexandria database"}, "values": {"band_gap_eV": 0.0}, "ground_state": {"method": "r²SCAN", "program": "dft", "energy_above_hull_meV_per_atom": 0, "band_gap_eV": 0.0, "magnetic_order": "none"}, "run_times": {"this_property": ["HSE06 single point with band energies (8 atoms, 128 k-points, bands at 7 k-points): 1.9 min on 16 vCPUs (AMD EPYC).", "HSE06 single point (8 atoms, 128 k-points): 32 s on 16 vCPUs (AMD EPYC).", "Together these used 38 vCPU-minutes."]}}